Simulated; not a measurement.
{"formula": "YHTe", "space_group": "P-6m2", "property": "refractive index and optical absorption", "method": {"name": "r²SCAN by independent particles, moved to HSE06's gap, without excitons, local fields, phonons or spin–orbit coupling", "program": "dft", "known_error": "In our tests on 54 crystals with direct gaps over 1.2 eV, it missed the refractive index measured below the gap by 3% on average, while Abbe numbers were about a quarter too high, and absorption near the edge was often only half the measured."}, "notes": ["If p, d or f levels of Te form a band edge, spin–orbit coupling mixes them, which can shrink the spread between polarisations.", "The onsets share the error of HSE06's gap. In our tests on 150 semiconductors to which it gave 1 to 4 eV, HSE06 missed the measured gap by 0.3 eV on average, and was up to about 1 eV too narrow in ionic ones.", "The remaining notes are on the crystal's structure and ground state.", "The gap in r²SCAN is typically 20 to 30% too narrow, by our tests.", "With spin–orbit coupling a gap in r²SCAN is usually too narrow, so it needn't be nearer the real one than the gap without."], "caution": "Some of these results are doubtful; see the notes after them.", "values": {"refractive_index_at_long_wavelengths": 3.0, "electronic_permittivity": 8.99, "refractive_index_at_589_nm": 3.4, "refractive_index_at_589_nm_by_polarisation": {"across c": 3.35, "along c": 3.49}, "birefringence_at_long_wavelengths": 0.156, "birefringence_at_589_nm": 0.14, "abbe_number": null, "onset_of_direct_absorption_at_1_per_μm_eV": 2.26, "onset_above_band_gap_eV": 0.02, "onset_of_direct_absorption_at_10_per_μm_eV": 2.91, "direct_absorption_at_589_nm_per_μm": 0, "efficiency_of_an_ideal_solar_cell_0.5_μm_thick_by_direct_absorption_percent": 16.9}, "structure": {"cell": {"a": 4.008, "c": 4.231}, "sites": [["Y", "1a", 0, 0, 0], ["H", "1c", "1/3", "2/3", 0], ["Te", "1f", "2/3", "1/3", 0.5]], "relaxed_in": "r²SCAN", "starting_structure": "a calculated one, made by putting other elements into a structure from the Materials Project or the Crystallography Open Database and relaxing it with the learned potential PET-OMat"}, "ground_state": {"method": "r²SCAN", "program": "dft", "energy_above_hull_meV_per_atom": 0, "magnetic_order": "none"}, "notes_on_the_results": {"notes": ["Every transition is moved up by 0.33 eV, which makes the least direct gap 2.25 eV, as in HSE06. That is also its band gap.", "The transition across r²SCAN's least direct gap, at A, is allowed: its Kane energy 2|p|²/m is 9.08 eV, as a mean over polarisations (14 across c and 0.00 along c). That is summed over the 2 transitions within about 0.03 eV of the lowest.", "Some polarisation reaches 1 per μm at 2.25 eV, and at 2.72 eV all of them do, a spread of 0.47 eV. By axis, it is first reached at 2.25 eV across c and 2.72 eV along c.", "Up to 9 eV, the mean ε₂, smoothed by 0.1 eV, has peaks of 17 at 3.6 eV, 16 at 5.1 eV and 5.7 at 8.3 eV.", "The mean index rises by 0.3670 from 656 to 486 nm, for an Abbe number of 6.5, which doesn't count, since the crystal absorbs at or near those wavelengths.", "Sunlight (AM1.5G) offers 9.8 mA/cm² above the band gap of 2.25 eV, of which a film 500 nm thick on a mirror, with no reflection at its front, absorbs 9.4. With only the radiative loss of a perfect absorber with that gap, a film's efficiency would be 16.9%.", "Spin–orbit coupling, which is left out, narrows the least direct gap by 0.13 eV, and may move the onsets by as much."]}, "run_times": {"this_property": ["HSE06 single point with band energies (3 atoms, 6×6×6 k-mesh, bands at 1 k-point): 17 s on 16 vCPUs (Intel Xeon).", "r²SCAN single point with independent-particle optics (3 atoms, 7×7×7 k-mesh, 32 bands, k·p interpolation between the k-points): 22 s on 4 vCPUs (Intel Xeon).", "r²SCAN single point with independent-particle optics (3 atoms, 7×7×7 k-mesh, 1 k-point for the optics, 11 empty bands): 5 s on 4 vCPUs (Intel Xeon).", "Together these used 6.3 vCPU-minutes."]}}